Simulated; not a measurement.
{"formula": "Na4GeO4", "space_group": "P-1", "property": "point defect", "of": {"defect": "Cl on O's site", "site": ["O", "2i", 0.3518, 0.846, 0.9273]}, "method": {"name": "HSE06 supercell at one k-point, with the atoms held where r²SCAN left them after a search in PBEsol, and corrected for its size", "program": "VASP 6.6.1, with our DFT code for the band gap and the permittivities, and pydefect 0.10.1 for the correction", "known_error": "Twenty donors' levels were 0.13 eV from measured ones on average, but the eight deeper than 0.1 eV were 0.3 off and the worst 1.2."}, "notes": ["The remaining notes are on the crystal's structure and ground state.", "The gap in r²SCAN is typically 20 to 30% too narrow, by our tests."], "caution": "Some of these results are doubtful; see the notes after them.", "structure": {"cell": {"a": 5.664, "b": 5.673, "c": 8.563, "alpha": 81.3, "beta": 71.41, "gamma": 68.08}, "sites": [["Na", "2i", 0.0197, 0.2661, 0.4353], ["Na", "2i", 0.1065, 0.7288, 0.1792], ["Na", "2i", 0.2593, 0.2432, 0.013], ["Na", "2i", 0.4483, 0.2399, 0.6038], ["Ge", "2i", 0.343, 0.721, 0.755], ["O", "2i", 0.1401, 0.5305, 0.8047], ["O", "2i", 0.2042, 0.9741, 0.6239], ["O", "2i", 0.3373, 0.4702, 0.3613], ["O", "2i", 0.3518, 0.846, 0.9273]], "relaxed_in": "r²SCAN", "starting_structure": "a calculated one from the Materials Project"}, "values": {"host_band_gap_eV": 4.66, "stable_charges": null, "transition_levels": [{"charges": "+1/-1", "above_valence_band_eV": null, "below_conduction_band_eV": null}]}, "ground_state": {"method": "r²SCAN", "program": "our DFT code", "energy_above_hull_meV_per_atom": 0, "magnetic_order": "none"}, "notes_on_the_results": {"notes": ["Charges from +1 to −1 were calculated, in a supercell of 72 atoms whose images lie 10.6 Å apart. There, at one mean-value k-point, away from Γ, VASP relaxed eleven defect structures with PBEsol, and then, with r²SCAN, the best at each charge that the defect held. A relaxation stops, often at its first step in the second functional, once it is predicted to gain under 4 meV more in the first or 8 meV in the second, and that gain is counted. One that runs out of steps may have up to 50 meV left. The size correction (after Kumagai and Oba) uses a static permittivity of 5.8 to 7.2 by axis. Of three sites it is on the one that is lowest at a charge of +1, by 0.14 and 0.28 eV in PBEsol. Its other charges were started only there, and on another site its levels may differ. Of the four sites that O has, only three were calculated.", "VASP then ran HSE06 on three of the defect's structures and on the perfect cell, with the atoms held. Those are the states that were stable in r²SCAN or might become so, and the hybrid hasn't tested any other charge. The valence-band top is the perfect cell's highest level, moved by r²SCAN's step from its k-point to the true top, and the gap of 4.7 eV is HSE06's by our DFT code.", "As the Fermi level rises through the gap, the defect's charge seems to go from +1 to −1. (+1/−1) isn't settled: at a charge of 0, the study in r²SCAN, with self-interaction taken out, traps its electron, and the hybrid binds it less than that study does, and by under 0.6 eV if at all, on a structure from that study. Whatever that state's energy, the charges +1 and −1 cross 3.82 eV above the valence-band top and 0.84 eV below the conduction-band bottom, so the donor level is at least that deep. The charge of −1 may not be stable at all, since the state at a charge of 0 may lie lower.", "Counting from the valence-band top, the study from r²SCAN's energies, in the same gap, has (+1/0) at 3.09 eV; (0/−1) unsettled at 4.26 eV. That study's energy at a charge of 0 isn't plain r²SCAN's, whose self-interaction tends to spread a carrier. The trapped electron's energy is taken from its orbital, as calculated in the same structure without that carrier. Not all of that study's levels are settled.", "At a charge of +1, it has 1 Ge at 2.28 Å and 4 Na at 2.60 to 3.23 Å, where O had 1 Ge at 1.75 Å and 4 Na at 2.27 to 3.09 Å. At a charge of −1, it has 5 Na at 2.40 to 2.56 Å and 1 O at 2.92 Å, where O had 1 Ge at 1.75 Å and 3 Na at 2.27 to 2.32 Å (of which 1 Ge is now 4.04 Å away), and lies 2.4 Å off the site.", "With self-interaction taken out, the study in r²SCAN traps an electron 1.57 eV from the conduction-band bottom, at a charge of 0. Methods can differ by half an eV or more on such a carrier, even on one structure.", "These further numbers aren't settled. A state at a charge of 0 isn't counted, since a carrier is bound less than in r²SCAN with its self-interaction taken out. If it is counted, then by HSE06's own states, at +1, 0 and −1, the metastable (+1/0) lies 0.46 eV below the conduction-band bottom.", "At a charge of −1 it has moved so far that it is really an interstitial beside a vacancy. Only the nearest neighbours are listed, so longer bonds may be left out.", "HSE06 often makes so wide a gap too narrow, by a few tenths of an eV or, in the widest, by over 2 eV, so levels may lie further from one edge or both than is given, and one just inside the true gap may be missed."]}, "run_times": {"this_property": ["Our DFT code, r²SCAN single point (18 atoms, 48 k-points): 15 s on 4 vCPUs (AMD EPYC).", "Our DFT code, HSE06 single point with band energies (18 atoms, 24 k-points, bands at 2 k-points): 78 s on 16 vCPUs (AMD EPYC).", "Our DFT code, r²SCAN single point with band energies (18 atoms, 75 k-points, bands at 4 k-points): 7 s on 16 vCPUs (AMD EPYC).", "Our DFT code, r²SCAN DFPT Γ-point phonons, permittivity and Born charges with their ground state (18 atoms, 48 k-points, further k-points of its own for the field's response): 52 s on 16 vCPUs (AMD EPYC).", "pydefect, finite-size charge corrections, 16 runs: 2 to 3 s each on 4 vCPUs, summing to 36 s.", "Its runs, timed or not, include those on the perfect crystal, and the semilocal search for the defect's structures."]}}